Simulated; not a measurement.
{"formula": "C10H2F4O2S", "space_group": "P-1", "property": "Bader charges", "method": {"name": "r²SCAN+rVV10, with Bader's analysis of the density", "program": "our DFT code", "known_error": "In our tests on over 100 crystals, our DFT code's and VASP's mean charges of an element differed by 0.01 e in the median, and by about 0.3 e at most, in perchlorates, where our DFT code's match a calculation with all the electrons."}, "notes": ["Sites are numbered by element in the order of the structure's list, and are given only where an element's atoms differ by 0.05 e or more.", "A Bader charge is not an oxidation state: in a salt it's usually smaller, and in an alloy it also counts how the atoms share the space.", "Our own script averages the atoms' charges, and gives any maximum of the density on a bond between two like atoms of a non-metal or metalloid to those atoms.", "The remaining notes are on the crystal's structure and ground state.", "In a crystal of molecules, the gap in r²SCAN+rVV10 was typically 35 to 45% narrower than by G₀W₀ in our tests."], "values": {"mean_charges_e": {"C": 0.44, "H": 0.15, "O": -1.17, "S": 0.34, "F": -0.67}, "charges_of_unlike_sites_e": {"C1": 0.65, "C2": 0.6, "C3": 0.49, "C4": 0.59, "C5": 0.5, "C6": 0.66, "C7": -0.2, "C8": -0.2, "C9": 0.62, "C10": 0.64}, "mean_basin_volumes_Å3": {"C": 8.7, "H": 5.5, "O": 13.7, "S": 25.5, "F": 15.2}}, "structure": {"cell": {"a": 5.594, "b": 8.074, "c": 10.573, "alpha": 106.84, "beta": 99.61, "gamma": 103.73}, "sites": [["C", "2i", 0.0993, 0.3851, 0.0763], ["C", "2i", 0.1176, 0.5929, 0.2969], ["C", "2i", 0.1173, 0.3059, 0.5042], ["C", "2i", 0.1267, 0.5093, 0.7104], ["C", "2i", 0.132, 0.7956, 0.504], ["C", "2i", 0.1433, 0.7165, 0.9311], ["C", "2i", 0.2097, 0.2305, 0.3978], ["C", "2i", 0.2304, 0.9477, 0.6173], ["C", "2i", 0.2265, 0.5394, 0.1893], ["C", "2i", 0.2543, 0.6626, 0.8245], ["H", "2i", 0.3919, 0.2806, 0.3791], ["H", "2i", 0.4132, 0.0489, 0.6466], ["O", "2i", 0.2483, 0.4671, 0.6088], ["O", "2i", 0.2592, 0.7437, 0.4061], ["S", "2i", -0.013, 0.0343, 0.2866], ["F", "2i", 0.21, 0.3371, 0.9751], ["F", "2i", 0.2687, 0.8648, 0.039], ["F", "2i", 0.4579, 0.6388, 0.1937], ["F", "2i", 0.4872, 0.7613, 0.8311]], "relaxed_in": "r²SCAN+rVV10", "starting_structure": "a measured one from the Crystallography Open Database"}, "ground_state": {"method": "r²SCAN+rVV10", "program": "our DFT code", "energy_above_hull_meV_per_atom": 395, "magnetic_order": "none"}, "run_times": {"this_property": ["Our DFT code, r²SCAN+rVV10 single point with Bader charges (38 atoms, 120 k-points): 29 s on 16 vCPUs (AMD EPYC)."]}}